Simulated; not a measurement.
{"formula": "Bi2CdNpO8", "space_group": "Cmmm", "property": "Bader charges", "method": {"name": "r²SCAN, with Bader's analysis of the density", "program": "our DFT code", "known_error": "In our tests on over 100 crystals, our DFT code's and VASP's mean charges of an element differed by 0.01 e in the median, and by about 0.3 e at most, in perchlorates, where our DFT code's match a calculation with all the electrons."}, "notes": ["A Bader charge is not an oxidation state: in a salt it's usually smaller, and in an alloy it also counts how the atoms share the space.", "Our own script averages the atoms' charges, and gives any maximum of the density on a bond between two like atoms of a non-metal or metalloid to those atoms.", "Electrons between the atoms, as in an electride, count as an atom's unless the density has a maximum there.", "The values leave out spin–orbit coupling.", "The remaining notes are on the crystal's structure and ground state.", "A partly filled 5f shell has several states in r²SCAN, and a calculation can end in one that is up to 0.1 eV per atom above the lowest, with another gap and another ranking of the magnetic orders.", "The ground state's moments on neptunium are the spins alone, without the orbital moments that spin–orbit coupling brings. The real moments on neptunium, and their order, may be quite different, or they may vanish.", "r²SCAN can give a metal moments that are too large, or that the real one lacks, and can choose the wrong order."], "caution": "The crystal's structure or ground state is in some doubt; see the notes after the results.", "structure": {"cell": {"a": 7.127, "b": 7.175, "c": 6.954}, "sites": [["Bi", "4k", 0, 0, 0.2463], ["Cd", "2b", 0.5, 0, 0], ["Np", "2c", 0.5, 0, 0.5], ["O", "4g", 0.19, 0, 0], ["O", "4h", 0.1972, 0, 0.5], ["O", "8n", 0, 0.3106, 0.2822]], "relaxed_in": "r²SCAN", "starting_structure": "a calculated one from the Alexandria database"}, "values": {"mean_charges_e": {"Bi": 2.29, "Cd": 1.38, "Np": 2.82, "O": -1.1}, "mean_basin_volumes_Å3": {"Bi": 15.6, "Cd": 15.2, "Np": 14.2, "O": 14.7}}, "ground_state": {"method": "r²SCAN", "program": "our DFT code", "energy_above_hull_meV_per_atom": 74, "magnetic_order": "ferromagnetic", "kind_of_order_is_decided_in_this_method": false}, "notes_on_the_results": {"notes": ["The remaining notes are on the crystal's structure and ground state.", "The magnetic order is undecided, since the lowest states are too close to rank with confidence.", "r²SCAN puts the filled 5f levels of neptunium too high and the empty ones too low, which can close a gap, and then makes its magnetic order unreliable. Such salts are usually insulators, so the real crystal may well have a gap."]}, "run_times": {"this_property": ["Our DFT code, r²SCAN single point with Bader charges (12 atoms, 512 k-points, spin-polarised): 40 s on 16 vCPUs (Intel Xeon)."]}}